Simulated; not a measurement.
{"material": "amorphous Al₇₉B₂₁ oxide", "nominal_atomic_percent": {"Al": 31.6, "B": 8.4, "O": 60.0}, "how_its_cells_were_made": "The learned potential PET-MAD-S 1.6 cooled 6 melts of about 100 atoms (starting temperature 3400 to 4000 K) at 93 to 110 K/ps, with its pressure corrected to DFT's, to 45% of their starting temperature, and then to 300 K in a few ps. VASP, in r²SCAN+rVV10 without spin, then relaxed each glass's atoms and volume at 0 K. Springs kept the hot anions from pairing. So fast a quench leaves more disorder than a real glass has, and the composition may really crystallise or unmix.", "cell": "Number 1 of 6. One cell's values scatter about the glass's.", "atoms_in_the_cell": {"Al": 32, "B": 8, "O": 60}, "structure": {"method": "A learned potential's quench, last relaxed in r²SCAN+rVV10 by our DFT code.", "cubic_cell_side_angstrom": 10.255, "positions_angstrom": {"Al": [[5.2, 5.81, 2.91], [3.05, 2.42, 6.61], [7.79, 1.13, 5.35], [5.95, 7.64, 8.02], [3.31, 2.07, 3.99], [9.51, 1.26, 8.61], [6.72, 10.24, 9.58], [8.03, 6.17, 6.17], [0.31, 4.27, 7.36], [2.61, 8.26, 10.17], [4.52, 2.28, 9.01], [1.78, 8.2, 4.15], [8.95, 8.67, 9.79], [5.7, 8.12, 0.85], [7.6, 5.89, 9.41], [7.81, 7.09, 3.01], [1.21, 9.81, 8.37], [4.24, 9.69, 7.43], [5.07, 4.57, 5.33], [3.73, 0.48, 1.26], [0.73, 0.39, 1.0], [6.01, 0.39, 2.77], [3.65, 6.95, 5.73], [0.56, 0.69, 5.4], [4.5, 5.68, 10.14], [10.02, 2.6, 3.29], [6.87, 3.03, 3.11], [4.38, 3.33, 1.31], [9.02, 8.56, 4.91], [6.9, 3.1, 0.01], [7.73, 3.69, 6.94], [0.3, 6.46, 9.27]], "B": [[3.66, 4.8, 7.79], [4.63, 9.34, 4.67], [9.08, 3.57, 9.12], [0.7, 6.87, 6.42], [8.39, 4.73, 1.91], [1.56, 6.4, 1.7], [1.87, 4.09, 2.73], [8.62, 9.61, 2.05]], "O": [[3.69, 1.14, 7.81], [1.81, 7.1, 5.63], [5.2, 3.88, 9.96], [4.58, 7.81, 6.95], [8.4, 10.2, 8.93], [6.06, 4.44, 3.67], [2.31, 9.71, 0.99], [9.75, 7.33, 6.05], [0.71, 0.81, 9.56], [5.6, 9.24, 3.74], [0.85, 6.11, 7.56], [3.31, 5.51, 8.88], [6.02, 2.57, 1.66], [6.25, 7.04, 2.19], [5.28, 9.9, 1.06], [9.49, 1.71, 4.74], [0.59, 1.49, 2.27], [2.79, 9.05, 8.55], [7.74, 7.11, 4.73], [8.96, 6.85, 9.92], [4.39, 6.05, 4.4], [0.51, 9.33, 4.58], [8.54, 3.48, 2.63], [8.18, 9.78, 5.7], [8.87, 5.84, 2.45], [0.36, 0.44, 7.14], [1.67, 3.41, 6.88], [4.08, 7.51, 0.46], [10.11, 4.6, 9.2], [3.47, 8.5, 4.54], [7.51, 6.91, 7.71], [9.63, 9.47, 1.08], [3.03, 3.3, 2.67], [0.32, 8.4, 8.95], [1.69, 5.05, 1.76], [4.15, 1.0, 2.89], [4.36, 5.13, 1.57], [9.45, 2.85, 7.87], [1.48, 6.89, 0.36], [6.6, 4.89, 6.21], [5.94, 6.55, 9.54], [6.18, 1.65, 9.4], [4.05, 3.48, 7.81], [8.66, 8.63, 3.04], [8.72, 2.55, 10.04], [7.23, 8.67, 0.15], [4.16, 3.01, 5.21], [3.64, 1.97, 0.33], [9.09, 4.76, 6.39], [2.19, 1.38, 5.16], [7.67, 0.28, 1.98], [7.23, 2.12, 6.61], [4.64, 10.13, 5.75], [7.58, 4.71, 0.81], [0.94, 3.82, 3.65], [1.58, 7.27, 2.72], [7.68, 4.22, 8.72], [6.73, 1.56, 3.99], [5.66, 9.34, 8.49], [3.84, 5.36, 6.56]]}}, "density": {"method": "The volume that VASP's r²SCAN+rVV10 gave after the learned potential's quench.", "known_error": "It was 4% from the measured density (root mean square) in 45 oxide glasses and dense films.", "g_per_cm3": 2.94}, "thermal_conductivity": {"method": "Calculated by the harmonic theory of Allen and Feldman, in r²SCAN+rVV10 without spin, by our plane-wave PAW DFT code. That relaxed the cell's atoms again at its volume, to 0.003 eV/Å, and found its force constants by perturbation theory, at 500 eV and Γ. They were interpolated to 4×4×4 wavevectors, with the long-ranged forces of the Born charges. A mode's diffusivity sums its couplings to the others by the heat flux, and we gave that sum's delta function a Gaussian's standard deviation of 1.6 meV, which is four spacings of the lower half of the modes. The modes have Bose–Einstein statistics, and the structure is frozen at every temperature. Anharmonicity, the long free paths of sound waves, any electrons' heat and a film's interfaces are left out.", "known_error": "It usually reads low, and it failed its check on films. For about 55 bulk oxide glasses at room temperature, it gave a median 0.8 of the measured value, and 0.65 to 1.1 for eight in ten. About a quarter of those were measured as diffusivities, which we multiplied by our own heat capacities. For 19 oxide and nitride films the median was 0.8 too, but that range was 0.5 to 1.6, and it predicted the changes between one laboratory's films no better than assuming none. In–Zn and In–Ga–Zn oxides read 0.45 to 0.75, and no oxide of Hf or Zr could be checked. Other temperatures are nearly unchecked, and the cold values can be much lower still, as Si₃N₄'s was at 100 K.", "at_300_k_w_per_m_k": 1.23, "along_x_y_and_z_at_300_k_w_per_m_k": [1.16, 1.37, 1.17], "by_temperature_w_per_m_k": {"100 K": 0.49, "150 K": 0.76, "200 K": 0.967, "250 K": 1.12, "300 K": 1.23, "400 K": 1.38, "500 K": 1.47, "600 K": 1.53}}, "dielectric_response": {"method": "Perturbation theory in r²SCAN+rVV10 by our DFT code, on a shifted 2×2×2 mesh, with the ions' part from the harmonic modes at Γ. One soft mode can dominate that part in a cell.", "known_error": "These weren't themselves checked against measurements. In 356 oxide cells both constants were a median 2% above those of a method in VASP, whose static constant erred by about 25% against measured oxides. That one was 1.6 to 1.8 times too high for five of nine films with much La or Zr, and only 0.4 to 0.6 of the four highest measured constants, those of Nb₂O₅, SrTa₂O₆, LaLuO₃ and a bismuth borate.", "electronic_dielectric_constant": 2.69, "static_dielectric_constant": 7.57, "mean_born_charges_e": {"Al": 2.76, "B": 2.22, "O": -1.77}}, "run_times": ["r²SCAN+rVV10 relaxation, perturbation theory with a field and Allen–Feldman sums in our DFT code (100 atoms): 361 s on 16 vCPUs (AMD EPYC)."]}